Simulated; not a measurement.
{"formula": "Cr2O3", "space_group": "R-3c", "property": "the gap and the moments in a hybrid functional", "method": {"name": "a hybrid functional, starting from the crystal as relaxed in r²SCAN+U (U = 1 eV on Cr)", "program": "dft", "settings": {"hybrid": "PBE0"}, "run_in": "PBE0", "as_run": ["The DFT code calculated the crystal as relaxed in r²SCAN+U, with no atom moved and in its magnetic order, in PBE0, which has 25% exact exchange at every range, with the rest of exchange and correlation from PBE."], "in_general": "Bands and any moments are made self-consistent in the hybrid from the ground state's magnetic order, with atoms held and without spin–orbit coupling. The less a crystal screens, the more exact exchange it needs. In our tests against 125 nonmagnetic solids' measured gaps, HSE06 was mostly nearer where PBE0 gave under 5 eV, which averaged 0.5 too wide. PBE0 was nearer above. Beyond 6.5 eV both fell short. The DFT code gives the levels and the moments, and our own scripts find the band edges among them."}, "notes": ["The DFT code calculated the crystal as relaxed in r²SCAN+U, with no atom moved and in its magnetic order, in PBE0, which has 25% exact exchange at every range, with the rest of exchange and correlation from PBE."], "structure": {"cell": {"a": 4.966, "c": 13.635}, "sites": [["Cr", "12c", 0, 0, 0.1525], ["O", "18e", 0.3057, 0, 0.25]], "relaxed_in": "r²SCAN+U (U = 1 eV on Cr)", "starting_structure": "a measured one from the Crystallography Open Database"}, "values": {"band_gap_by_PBE0_in_eV": 5.32}, "notes_on_the_results": {"notes": ["Band gap (PBE0): 5.32 eV, indirect, from a point near k = (0.17, 0.17, 0) to a point near k = (0, 0.37, 0.67). The least direct gap is 5.36 eV, at the zone-boundary point k = (0, 0.5, 1). r²SCAN+U's own gap is 3.03 eV, and its least direct gap is 3.10 eV. Here k is in the reciprocal axes of the conventional cell.", "Moments in PBE0: Cr 2.43 (2.40 before) μB, with a net moment of 0.00 μB per formula unit."]}, "run_times": {"this_calculation": ["PBE0 single point with band energies (10 atoms, 4×4×4 k-mesh, bands at 3 k-points, spin-polarised): 72 s on 16 vCPUs (Intel Xeon)."]}}